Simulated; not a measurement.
{"formula": "Mg2HfSnN4", "space_group": "P2/m", "property": "spin–orbit splittings at the band edges", "method": {"name": "r²SCAN with spin–orbit coupling", "program": "dft", "known_error": "In our tests on 11 semiconductors with no atom heavier than tellurium, r²SCAN's split-off energies were typically 5% under the measured ones (in Carrier and Wei, arXiv:cond-mat/0403409), while its gaps are usually too narrow, and its spin splittings have had only one test against measurement (Sakano et al., arXiv:1205.3005)."}, "notes": ["The bands, and so the gap, were made self-consistent with spin–orbit coupling, with no atom moved.", "The crystal has an inversion, which with time reversal keeps every level twofold, so no band's spins are split.", "Coordinates of k are in the reciprocal axes of the conventional cell.", "The remaining notes are on the crystal's structure and ground state.", "The gap in r²SCAN is typically 20 to 30% too narrow, by our tests."], "structure": {"cell": {"a": 5.483, "b": 3.174, "c": 5.492, "beta": 109.88}, "sites": [["Mg", "1a", 0, 0, 0], ["Mg", "1e", 0.5, 0.5, 0], ["Hf", "1f", 0, 0.5, 0.5], ["Sn", "1g", 0.5, 0, 0.5], ["N", "2m", 0.2412, 0, 0.7411], ["N", "2n", 0.2554, 0.5, 0.2601]], "relaxed_in": "r²SCAN", "starting_structure": "a calculated one from the Alexandria database"}, "values": {"r²SCAN_gap_without_the_coupling_eV": 2.14, "r²SCAN_gap_with_the_coupling_eV": 2.14, "valence_top_at": "near k = (0, 0.12, 0)", "conduction_bottom_at": "zone-boundary point k = (0.5, 0.5, −0.5)", "valence_spin_splitting_meV": 0, "valence_spin_splitting_coefficient_α_eV_Å": 0, "conduction_spin_splitting_meV": 0, "conduction_spin_splitting_coefficient_α_eV_Å": 0}, "ground_state": {"method": "r²SCAN", "program": "dft", "energy_above_hull_meV_per_atom": 82, "magnetic_order": "none"}, "notes_on_the_results": {"notes": ["Without the coupling, neither edge is a threefold level that lies clear of the other bands, so no split-off energy is given."]}, "run_times": {"this_property": ["r²SCAN+SOC single point with band energies (8 atoms, 96 k-points, with a search for the band edges over many further k-points): 9 s on 16 vCPUs (AMD EPYC)."]}}